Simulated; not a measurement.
{"formula": "C7H7Cl2CuNO", "space_group": "P-1", "property": "orbital make-up of the electronic states", "method": {"name": "r²SCAN+rVV10, with Löwdin's projections of the states", "program": "our DFT code", "known_error": "In our tests on 61 crystals, our DFT code and VASP agreed within 0.05 eV on a centre and 1 point on a share nine times in ten, but another choice of orbitals often changes a share by 10 to 60% of itself, and typically moves a centre by 0.1 eV, or by 0.3 for an early metal's d and 0.7 for a metal's p."}, "notes": ["Our DFT code projects the states on free atoms' orbitals, made orthogonal by Löwdin's method, and our own script averages over energy, so counts and shares are approximate.", "A shell's centre is the mean energy of the middle 80% of its filled states, over all its element's atoms, and its marks are the means around their 10% and 90% points. Its count includes its share of the bonds, so a formally empty shell has one too.", "Energies are from the valence-band top, and states are counted down to −12 eV. A shell may have gaps between its marks, so its centre is a mean and needn't be a level. Weight in a distant band can pull a mark far out, and the centre too.", "The shares of the highest filled and the lowest empty state are means over any states that are degenerate with them. Those within 0.3 eV can differ, since a flatter band nearby can outweigh that state.", "The rest of the states lies in shells that aren't named, such as most elements' outer s, or in no orbital, as between the atoms. Most metals' empty p shells aren't projected on, so their neighbours' counts and shares take in part of that weight.", "The remaining notes are on the crystal's structure and ground state.", "r²SCAN binds monovalent Cu in oxides too weakly against divalent Cu and the metal, by about 0.1 eV for each Cu atom in our test against measurement. So it makes Cu₂O unstable against CuO and Cu, though the real one is stable. r²SCAN binds monovalent Cu in halides too weakly against divalent Cu and the metal, by 0.3 to 0.5 eV for each Cu atom in our tests against measurement. So it makes the real CuCl, CuBr and CuI unstable, and halides with less Cu too stable.", "Without a U, the gap in r²SCAN+rVV10 of a compound with moments on an open d shell can be several times too narrow.", "r²SCAN+rVV10 can choose the wrong magnetic order, or give one to a crystal that really has none."], "caution": "Some of these results are doubtful; see the notes after them.", "values": {"filled_shells": {"N 2p": {"electrons_per_atom": 3.6, "centre_eV": -5.18, "lower_mark_eV": -10.1, "upper_mark_eV": -1.9}, "H 1s": {"electrons_per_atom": 0.7, "centre_eV": -5.75, "lower_mark_eV": -10.0, "upper_mark_eV": -3.6}, "Cu 3d": {"electrons_per_atom": 9.3, "centre_eV": -2.08, "lower_mark_eV": -3.8, "upper_mark_eV": -0.5}, "C 2p": {"electrons_per_atom": 2.8, "centre_eV": -5.38, "lower_mark_eV": -10.0, "upper_mark_eV": -2.0}, "O 2p": {"electrons_per_atom": 4.6, "centre_eV": -4.76, "lower_mark_eV": -8.3, "upper_mark_eV": -1.7}, "Cl 3p": {"electrons_per_atom": 5.6, "centre_eV": -1.67, "lower_mark_eV": -3.5, "upper_mark_eV": -0.4}}, "shares_within_0.3_eV_of_the_valence_band_top_percent": {"Cl 3p": 47, "Cu 3d": 34, "O 2p": 6, "N 2p": 5, "C 2p": 3, "H 1s": 1, "the rest": 4}, "shares_within_0.3_eV_of_the_conduction_band_bottom_percent": {"Cu 3d": 55, "Cl 3p": 25, "O 2p": 6, "N 2p": 6, "C 2p": 3, "H 1s": 1, "the rest": 5}, "shares_of_the_highest_filled_state_percent": {"Cl 3p": 50, "Cu 3d": 26, "O 2p": 9, "N 2p": 6, "C 2p": 4, "H 1s": 1, "the rest": 4}, "shares_of_the_lowest_empty_state_percent": {"Cu 3d": 55, "Cl 3p": 23, "N 2p": 6, "O 2p": 6, "C 2p": 3, "H 1s": 1, "the rest": 6}, "other_spins_edge_below_the_valence_band_top_eV": 0.02, "other_spins_edge_above_the_conduction_band_bottom_eV": 0.36, "top_and_bottom_have_opposite_spins": true}, "structure": {"cell": {"a": 7.668, "b": 7.87, "c": 8.222, "alpha": 103.22, "beta": 112.06, "gamma": 105.14}, "sites": [["N", "2i", 0.1069, 0.3345, 0.2019], ["H", "2i", 0.0761, 0.3308, 0.7847], ["H", "2i", 0.2169, 0.1025, 0.6561], ["H", "2i", 0.2474, 0.9482, 0.328], ["H", "2i", 0.2963, 0.5024, 0.1289], ["H", "2i", 0.3319, 0.045, 0.092], ["H", "2i", 0.3539, 0.9544, 0.6617], ["H", "2i", 0.3792, 0.1015, 0.8766], ["Cu", "2i", 0.2635, 0.4655, 0.4812], ["C", "2i", 0.0311, 0.284, 0.8821], ["C", "2i", 0.0663, 0.8161, 0.8576], ["C", "2i", 0.0977, 0.8548, 0.7014], ["C", "2i", 0.1468, 0.8691, 0.1793], ["C", "2i", 0.1556, 0.3823, 0.0749], ["C", "2i", 0.1961, 0.9223, 0.047], ["C", "2i", 0.2737, 0.0139, 0.7297], ["O", "2i", 0.0358, 0.2499, 0.4615], ["Cl", "2i", 0.3553, 0.6062, 0.7852], ["Cl", "2i", 0.4821, 0.7161, 0.4741]], "relaxed_in": "r²SCAN+rVV10", "starting_structure": "a measured one from the Crystallography Open Database"}, "ground_state": {"method": "r²SCAN+rVV10", "program": "our DFT code", "energy_above_hull_meV_per_atom": 213, "magnetic_order": "ferromagnetic", "kind_of_order_is_decided_in_this_method": false}, "notes_on_the_results": {"notes": ["What a shell has below the lowest energy that is counted, as in the 2s bands of N, O and F, is left out, so its count can be short. That limit may run through a band here, so the marks and centres of N 2p, H 1s and C 2p may depend on it.", "The remaining notes are on the crystal's structure and ground state.", "Its volume ends 6% smaller than in the measured structure from which it began. The calculation leaves out thermal and zero-point expansion.", "The magnetic order is undecided, since the lowest states are too close to rank with confidence.", "The gap depends on the order: in r²SCAN+rVV10 and on the same k-points, another state, with opposed spins and no net moment, has a gap that is 0.05 eV wider."]}, "run_times": {"this_property": ["Our DFT code, r²SCAN+rVV10 single point with density of states (38 atoms, 4×4×4 k-mesh, 576-point k-mesh for the density of states, spin-polarised): 3.4 min on 16 vCPUs (AMD EPYC)."]}}